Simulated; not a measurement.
{"formula": "Ce4Ga2O4S5", "space_group": "P1", "property": "orbital make-up of the electronic states", "method": {"name": "r²SCAN, with Löwdin's projections of the states", "program": "our DFT code", "known_error": "In our tests on 61 crystals, our DFT code and VASP agreed within 0.05 eV on a centre and 1 point on a share nine times in ten, but another choice of orbitals often changes a share by 10 to 60% of itself, and typically moves a centre by 0.1 eV, or by 0.3 for an early metal's d and 0.7 for a metal's p."}, "notes": ["Our DFT code projects the states on free atoms' orbitals, made orthogonal by Löwdin's method, and our own script averages over energy, so counts and shares are approximate.", "A shell's centre is the mean energy of the middle 80% of its filled states, over all its element's atoms, and its marks are the means around their 10% and 90% points. Its count includes its share of the bonds, so a formally empty shell has one too.", "What a shell has below the lowest energy that is counted, as in the 2s bands of N, O and F, is left out, so its count can be short.", "Energies are from the Fermi level, and states are counted down to −12 eV, or −17 for Ga 4s. A shell may have gaps between its marks, so its centre is a mean and needn't be a level. Weight in a distant band can pull a mark far out, and the centre too.", "Densities of states are of both spins, and are converged to about 5%, except beside narrow peaks and in dips. Those at the Fermi level are averaged over about 0.1 eV, so beside a steep edge they take in its tail.", "The rest of the states lies in shells that aren't named, such as most elements' outer s, or in no orbital, as between the atoms. Most metals' empty p shells aren't projected on, so their neighbours' counts and shares take in part of that weight.", "The d shell of Ce is wide enough to take in part of the neighbours' states, so its weight in the filled states and at the Fermi level can be too high.", "These states are calculated without spin–orbit coupling, which would split Ce 4f.", "The remaining notes are on the crystal's structure and ground state.", "r²SCAN leaves the 4f electron of trivalent Ce at the Fermi level, which can make an insulator a metal. A partly filled 4f shell has several states in r²SCAN, and a calculation can end in one that is up to 0.1 eV per atom above the lowest.", "r²SCAN can give a metal moments that are too large, or that the real one lacks, and can choose the wrong order."], "caution": "The crystal's structure or ground state is in some doubt; see the notes after the results.", "values": {"filled_shells": {"Ce 5d": {"electrons_per_atom": 1.4, "centre_eV": -4.27, "lower_mark_eV": -5.4, "upper_mark_eV": -2.1}, "Ce 4f": {"electrons_per_atom": 1.0, "centre_eV": -1.3, "lower_mark_eV": -4.2, "upper_mark_eV": 0.0}, "Ga 4s": {"electrons_per_atom": 1.2, "centre_eV": -5.76, "lower_mark_eV": -12.9, "upper_mark_eV": -0.5}, "Ga 4p": {"electrons_per_atom": 1.1, "centre_eV": -3.46, "lower_mark_eV": -5.3, "upper_mark_eV": -0.8}, "O 2p": {"electrons_per_atom": 4.6, "centre_eV": -4.22, "lower_mark_eV": -5.2, "upper_mark_eV": -2.8}, "S 3p": {"electrons_per_atom": 4.6, "centre_eV": -2.99, "lower_mark_eV": -5.5, "upper_mark_eV": -1.7}}, "states_at_the_fermi_level_per_eV_per_atom": 0.75, "mean_states_per_eV_per_atom_in_ranges_from_the_fermi_level": {"−1.5 to 0 eV": 0.22, "−0.3 to 0 eV": 0.51, "0 to 0.3 eV": 0.45, "0 to 1.5 eV": 2.19}, "shares_at_the_fermi_level_percent": {"Ce 4f": 92, "S 3p": 3, "Ce 5d": 1, "Ga 4s": 1, "O 2p": 1, "Ga 4p": 1, "the rest": 1}, "states_at_the_fermi_level_per_eV_per_atom_of_its_element": {"Ce 5d": 0.033, "Ce 4f": 2.61, "Ga 4s": 0.058, "Ga 4p": 0.043, "O 2p": 0.029, "S 3p": 0.066}}, "structure": {"cell": {"a": 3.897, "b": 7.871, "c": 9.594, "alpha": 101.66, "beta": 101.71, "gamma": 90.27}, "sites": [["Ce", "1a", 0, 0, 0], ["Ce", "1a", 0.0035, 0.4969, 0.0076], ["Ce", "1a", 0.3655, 0.6772, 0.7259], ["Ce", "1a", 0.3683, 0.1862, 0.7269], ["Ga", "1a", 0.0199, 0.2522, 0.366], ["Ga", "1a", 0.6859, 0.7333, 0.365], ["O", "1a", 0.433, 0.9611, 0.8609], ["O", "1a", 0.439, 0.4652, 0.8702], ["O", "1a", 0.9339, 0.7133, 0.8647], ["O", "1a", 0.9367, 0.2133, 0.8652], ["S", "1a", 0.1787, 0.5707, 0.3626], ["S", "1a", 0.5764, 0.2705, 0.1446], ["S", "1a", 0.5711, 0.7973, 0.1448], ["S", "1a", 0.7909, 0.9064, 0.5844], ["S", "1a", 0.7961, 0.3863, 0.5872]], "relaxed_in": "r²SCAN", "starting_structure": "a calculated one from the Materials Project"}, "ground_state": {"method": "r²SCAN", "program": "our DFT code", "energy_above_hull_meV_per_atom": 43, "magnetic_order": "ferromagnetic", "kind_of_order_is_decided_in_this_method": false}, "notes_on_the_results": {"notes": ["Within 1.5 eV of the Fermi level the density of states, per eV and atom and averaged over about 0.1 eV, is highest (5.25) at +1.15 eV. It stays above half of that from +0.93 to +1.43 eV. Unaveraged, it is under 0.002, as in a gap or a very light band, from about −1.22 to −0.92 eV.", "The remaining notes are on the crystal's structure and ground state.", "The magnetic order is undecided, since the lowest states are too close to rank with confidence."]}, "run_times": {"this_property": ["Our DFT code, r²SCAN single point with density of states (15 atoms, 180 k-points, 1,071-point k-mesh for the density of states, spin-polarised): 38 min on 16 vCPUs (Intel Xeon)."]}}